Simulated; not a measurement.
{"formula": "Tl5GaCl6", "space_group": "C2/m", "property": "relaxed structure and formation energy", "method": {"name": "r²SCAN+rVV10", "program": "our DFT code"}, "notes": ["A learned potential took the relaxation's first steps, and DFT finished it. No distortion of lower symmetry was looked for, except any that an order of spins or orbitals brings, so the crystal may be unstable against one.", "The values with spin–orbit coupling rest on a further run, with no atom moved. All the others leave it out. In our tests on six compounds, our DFT code and VASP differed by 0.01 eV per atom on average in the coupling's effect on the formation energy.", "The hull is built from a list of measured and predicted phases of these elements, in the same method. Most of those were relaxed by a learned potential and then loosely by DFT, which in a few left the potential's cell as it was.", "Without spin–orbit coupling, which lowers free atoms of Tl, Pb, Bi and Po, the cohesive energy is too high.", "A label such as Tl1 counts that element's sites, in the structure's order.", "The formation energy is relative to hcp Tl, α-Ga and Cl₂ molecules.", "Our list of phases has no other structure of this formula, so none was compared.", "Without spin–orbit coupling, the gap in r²SCAN+rVV10 of a halide of Tl or Pb is typically about 10% too narrow.", "With spin–orbit coupling a gap in r²SCAN+rVV10 is usually too narrow, so it needn't be nearer the real one than the gap without."], "structure": {"cell": {"a": 7.75, "b": 13.249, "c": 7.719, "beta": 109.13}, "sites": [["Tl", "2a", 0, 0, 0], ["Tl", "4g", 0, 0.3278, 0], ["Tl", "4h", 0, 0.1638, 0.5], ["Ga", "2d", 0, 0.5, 0.5], ["Cl", "4i", 0.2671, 0, 0.7561], ["Cl", "8j", 0.2368, 0.3403, 0.7374]], "relaxed_in": "r²SCAN+rVV10", "before_relaxation": {"source": "a calculated one from the Alexandria database", "space_group": "C2/m", "cell": {"a": 7.903, "b": 13.65, "c": 7.885, "beta": 109.56}, "sites": [["Tl", "2a", 0, 0, 0], ["Tl", "4g", 0, 0.3325, 0], ["Tl", "4h", 0, 0.1668, 0.5], ["Ga", "2d", 0, 0.5, 0.5], ["Cl", "4i", 0.2621, 0, 0.7485], ["Cl", "8j", 0.2399, 0.3399, 0.7409]]}}, "values": {"formation_energy_eV_per_atom": -1.095, "energy_above_hull_meV_per_atom": 85, "cohesive_energy_eV_per_atom": 2.98, "band_gap_eV": 2.28, "gap_is_direct": true, "least_direct_gap_eV": 2.28, "density_g_per_cm3": 5.78, "volume_Å3_per_atom": 31.2, "magnetic_order": "none", "formation_energy_with_spin_orbit_eV_per_atom": -1.021, "band_gap_with_spin_orbit_eV": 2.1, "least_direct_gap_with_spin_orbit_eV": 2.1, "dimensions_of_bonding": 3, "is_polar": false, "nearest_neighbours_Å": {"Ga–Cl": 3.0, "Tl–Cl": 3.13}, "neighbours": {"Tl1": "6 Cl (4 at 3.17 and 2 at 3.22 Å) [TlCl₆ octahedron, angles 84 to 96°]", "Tl2": "6 Cl (2 at 3.13, 2 at 3.15 and 2 at 3.24 Å) [TlCl₆ octahedron, angles 85 to 93°]", "Tl3": "6 Cl (4 at 3.16 and 2 at 3.20 Å) [TlCl₆ octahedron, angles 85 to 95°]", "Ga": "6 Cl (4 at 3.00 and 2 at 3.08 Å) [GaCl₆ octahedron]", "Cl1": "1 Ga at 3.08 Å and 5 Tl (2 at 3.13, 2 at 3.20 and 1 at 3.22 Å)", "Cl2": "1 Ga at 3.00 Å and 5 Tl at 3.15 to 3.24 Å"}, "lowest_mixture_of_other_formulas": [{"formula": "TlCl", "space_group": "Pm-3m", "share_of_atoms": 0.75, "formation_energy_eV_per_atom": -1.214, "structure_is_from": "the Materials Project"}, {"formula": "TlGaCl3", "space_group": "P2_1/c", "share_of_atoms": 0.208, "formation_energy_eV_per_atom": -1.291, "structure_is_from": "Alexandria"}, {"formula": "Ga", "share_of_atoms": 0.042}], "energy_above_that_mixture_meV_per_atom": 85}, "notes_on_the_results": {"notes": ["Through their 6 Cl, Tl1 and Tl2 each share edges with 10 Tl and 2 Ga, and corners with 4 Tl (Tl–Cl–Tl 174 to 175°) and 2 Ga. Through its 6 Cl, Tl3 shares edges with 9 Tl and 3 Ga, and corners with 6 Tl (Tl–Cl–Tl 174 to 175°). Through its 6 Cl, Ga shares edges with 12 Tl, and corners with 6 Tl.", "No moments survive from a start with parallel spins.", "The band gap is direct, at Γ. The conduction bands are as low at the zone-boundary point k = (0.5, 0.5, −0.5), to within 0.01 eV. Here k is in the reciprocal axes of the conventional cell."], "on_the_method": {"known_error": "On compounds with a large volume per atom in our tests, it missed measured formation enthalpies by 0.06 eV per atom and volumes by 1.7% on average. Its competing phases and elements may have used any of our builds. Put on one zero, their energies agreed within 0.13 meV per atom in nine of ten, but about one magnetic run in fifty ended in another state."}}, "run_times": {"relaxation_and_ground_state": ["The learned potential PET-MAD, first guess at the structure, which DFT may not use (12 atoms): 17 s on 4 vCPUs (Intel Xeon).", "Our DFT code, r²SCAN+rVV10 single point, 2 runs (12 atoms, 3×3×3 k-mesh): 10 s and 15 s (spin-polarised) on 4 vCPUs (Intel Xeon).", "Our DFT code, r²SCAN+rVV10 relaxation, 2 runs (12 atoms): 4 s (96 k-points, 2 steps) and 19 s (3×3×3 k-mesh, 7 steps) on 16 vCPUs.", "Our DFT code, r²SCAN+rVV10 single point with band energies, 2 runs (12 atoms, 3×3×3 k-mesh): 10 s (bands at 34 k-points) and 12 s (bands at 72 k-points) on 16 vCPUs (Intel Xeon).", "Our DFT code, r²SCAN+rVV10+SOC single point with band energies, 2 runs (12 atoms, 3×3×3 k-mesh): 10 s (bands at 8 k-points) and 15 s (with a search for the band edges over many further k-points) on 16 vCPUs (Intel Xeon).", "Together these used 21 vCPU-minutes."]}}